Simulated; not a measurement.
{"subject": "Diffusion of one Rh adatom on two layers of pseudomorphic Ru on Rh(111)", "series": ["Adatoms on two layers of pseudomorphic Ru on Rh(111), in which the adatom changes", "Rh adatoms on Rh(111), with a pseudomorphic cap beneath them, in which the cap changes"], "substrate": "The cell has Rh₄₈Ru₃₂ and one adatom, in 10.69 × 10.69 Å at 60°, and is 24.1 Å high. It was cut from the fcc crystal (a = 3.780 Å in PBEsol), with close-packed rows along x, and its lowest 32 atoms are held. The added element's arrangement is a chosen model, begun on the sites that continue the metal's own stacking, and wasn't compared with others, such as mixed, clustered or misfitted ones. The clean slab was relaxed in each semilocal method, also from one random shake, which found nothing lower by over 0.02 eV. No other reconstruction was tried, whatever the real face does.", "method": {"PBEsol": "Plane-wave PAW in the DFT code, with a cutoff of 420 eV (the middle of a smooth one), 3 × 3 k-points centred on Γ, Gaussian smearing of 0.15 eV extrapolated to zero, and a dipole correction. Sites and saddles were run without spin, unless a test of each found a lower magnetic state. Each site and saddle is converged to 0.03 eV/Å on DFT's own forces, and each saddle's DFT curvature along its path is negative or nearly zero, unless a doubt says otherwise. Forces had an SCF tolerance of 1e-6 eV an atom, which is looser than the default. Each energy had the default, and the program's search for lower electronic states. In a magnetic slab that search keeps the order of the slab's moments.", "r²SCAN+rVV10": "Converged in the same way at its own lattice constant (+0.2%), with a cutoff of 450 eV. Its points began at PBEsol's, and it had no search of its own for other sites or paths.", "RPBE": "Converged in the same way at its own lattice constant (+1.9%), with a cutoff of 420 eV. Its points began at PBEsol's, and it had no search of its own for other sites or paths.", "search": "The learned potential PET-MAD-S v1.6.0, corrected to this case's 13 PBEsol points, proposed the structures. From 6 unlike places it found 2 sites and traced 2 paths between sites, and 1 exchange with one surface atom, of which DFT followed the lowest if it came within about 0.6 eV of the hops. Every energy here is DFT's, but which sites a saddle joins, and the stability of each point in other directions, rest on that corrected potential. An exchange that DFT didn't follow can still end far below the adatom's lowest site.", "left_out": "The energies have no zero-point or thermal part, and no spin–orbit coupling. The cell is neutral, and the surface has no defects but those named."}, "known_errors": ["No measurement on a strained, capped, alloyed or partly covered metal was compared. Against 87 measured barriers on flat faces, mostly of metals, r²SCAN+rVV10's median error is 26% (0.08 eV), more often too high than too low, which misses our mark of 20%. Between cases that share an adatom or a substrate and differ by over 0.1 eV, it has the right order in 169 of 186 pairs, with a mean error of 47% of the mean difference. The measurements have errors too, and those of different laboratories sometimes differ severalfold. On the 67 that all three have, the median errors are 25% in r²SCAN+rVV10, 26% in PBEsol and 19% in RPBE.", "Against 26 measured adsorption energies of metal atoms, nearly all on metals, r²SCAN+rVV10's median error is 26% (0.53 eV; always guessing the measured median gives 15%), and it binds too strongly in 21. That misses our mark of 10%.", "A harder search from other starts, begun on another potential, was made for 24 random cases of this sort. It changed none of 31 barriers by over 0.03 eV, and 2 more had a value in only one of the searches. Rearranged structures are only met by chance, and it met one over 0.1 eV below the usual search's lowest in 1 of those cases. In one its lowest site was 1.6 eV (20%) higher.", "In 15 random cases on flat metals, two more layers with a finer k-mesh and more vacuum changed barriers by a mean of 0.01 eV (2% of their mean size) and at most 0.03 eV, and adsorption energies by a mean of 0.04 eV (1% or less of their mean size) and at most 0.14 eV. In 1 case the larger cell gave no barrier. In one more the two cells' lowest sites were unlike structures, 2.8 eV apart.", "In 11 random cases on flat metals, a wider cell changed barriers by a mean of 0.01 eV (3% of their mean size) and at most 0.07 eV, and adsorption energies by a mean of 0.04 eV (1% of their mean size) and at most 0.11 eV. In one more the two cells' lowest sites were unlike structures, 1.1 eV apart."], "meanings": "An adsorption energy is from the clean slab and the free atom, and is negative where the atom binds. A barrier for hopping is the highest saddle on the lowest route that was found from the adatom's lowest site to a copy of it, less that site's energy. A structure counts as rearranged, and not as a site, if an atom of the slab has left its place, or if the adatom lies over 2 Å below where it would touch the slab from above (by covalent radii).", "doubts": ["Some of these results are doubtful; see the notes after them."], "energies_eV": {"barrier for hopping, in the easiest direction": {"PBEsol": 0.446, "r²SCAN+rVV10": 0.491, "RPBE": 0.426}, "adsorption energy": {"PBEsol": -5.74, "r²SCAN+rVV10": -4.919, "RPBE": -4.416}}, "agreement_between_methods": ["The barrier for hopping spans 0.065 eV among these 3 methods, or 14% of their mean size.", "The adsorption energy spans 1.324 eV among these 3 methods, or 26% of their mean size.", "They agree on the sign of each energy that more than one of them gives."], "rates_per_second": {"about": "At 25, 100, 250 and 400 °C, for crossing one copy of that saddle from the site that its barrier counts from, by transition-state theory with no tunnelling or recrossing. Every method takes PBEsol's prefactors, which treat the adatom alone, on a held slab, as a quantum harmonic oscillator. The prefactors haven't been checked against measurements, and an error of 0.1 eV in a barrier changes a rate 49-fold at 25 °C and 5.6-fold at 400 °C.", "hopping, in the easiest direction": {"prefactor": "3.3e12, 3.3e12, 3.3e12, 3.3e12 (from vibrations of 3.0, 3.0 and 6.0 THz at the site, and 2.8 and 6.0 THz across the saddle)", "PBEsol": "9.6e4, 3.1e6, 1.7e8, 1.5e9", "r²SCAN+rVV10": "1.7e4, 7.7e5, 6.1e7, 6.9e8", "RPBE": "2.1e5, 5.8e6, 2.6e8, 2.1e9", "fastest_over_slowest": "13, 7.5, 4.2, 3.1"}}, "routes_in_PBEsol": {"barrier for hopping, in the easiest direction": "Routes of this height span the whole plane. On the corrected potential one of them has 2 moves, of 1.6 and 1.6 Å, and advances by (-2.7, 0.0) Å."}, "sites_and_saddles_in_PBEsol": {"lowest site": {"place": "an hcp hollow (above an atom of the second layer)", "nearest_neighbours_A": "3 Ru at 2.43", "height_over_the_clean_slab's_outermost_atom_A": 1.81, "most_displaced_atom_of_the_slab": "Ru, by 0.13 Å", "adatom's_Bader_charge_e": -0.17, "adatom's_Hirshfeld_moment_muB": 0.0, "change_in_the_work_function_eV": -0.35, "atoms_around_the_adatom_A": "Rh 0.00 0.00 0.00; Ru 0.00 -1.67 -1.77; Ru 1.44 0.83 -1.77; Ru -1.44 0.83 -1.77; Ru 2.69 -1.55 -1.81; Ru -2.69 -1.55 -1.81; Ru 0.00 3.11 -1.81; Ru 0.00 0.00 -3.88"}, "saddle of the hop": {"energy_over_the_lowest_site_eV": 0.446, "place": "0.4 Å from an fcc hollow (above no atom of the second layer)", "nearest_neighbours_A": "2 Ru at 2.40, 1 Ru at 2.67", "height_over_the_clean_slab's_outermost_atom_A": 1.94, "most_displaced_atom_of_the_slab": "Ru, by 0.10 Å", "adatom's_Bader_charge_e": -0.15, "adatom's_Hirshfeld_moment_muB": 0.0, "change_in_the_work_function_eV": -0.34, "adatom's_rough_share_of_the_motion_along_the_path": 0.92, "atoms_around_the_adatom_A": "Rh 0.00 0.00 0.00; Ru -1.04 -1.04 -1.90; Ru 0.38 1.43 -1.90; Ru 1.65 -0.95 -1.87; Ru -2.35 1.36 -1.92; Ru 0.32 -3.29 -1.93; Ru 3.01 1.37 -1.93; Ru -1.02 0.59 -4.01"}, "other site 1": {"energy_over_the_lowest_site_eV": 0.418, "place": "an fcc hollow (above no atom of the second layer)", "nearest_neighbours_A": "3 Ru at 2.46", "height_over_the_clean_slab's_outermost_atom_A": 1.94, "most_displaced_atom_of_the_slab": "Ru, by 0.09 Å", "adatom's_Bader_charge_e": -0.16, "adatom's_Hirshfeld_moment_muB": 0.0, "change_in_the_work_function_eV": -0.33, "atoms_around_the_adatom_A": "Rh 0.00 0.00 0.00; Ru 0.00 1.60 -1.87; Ru -1.39 -0.80 -1.87; Ru 1.39 -0.80 -1.87; Ru -2.68 1.55 -1.93; Ru 2.68 1.55 -1.93; Ru 0.00 -3.10 -1.93"}}, "clean_surface": {"work_function_eV": {"PBEsol": 5.03, "r²SCAN+rVV10": 5.01, "RPBE": 4.71}, "top_layer's_d_band_centre_from_the_Fermi_level_eV": {"PBEsol": {"Ru": -1.55}}, "largest_Hirshfeld_moment_of_an_atom_muB": {"PBEsol": 0.0, "r²SCAN+rVV10": 0.52, "RPBE": 0.0}}, "free_atom": {"moment_muB": {"PBEsol": 3.0, "r²SCAN+rVV10": 3.0, "RPBE": 3.0}}, "notes_on_the_results": {"doubts": ["The clean slab is magnetic in r²SCAN+rVV10 (up to 0.52 μB on an atom), but not in PBEsol and RPBE. That magnetism may be an error of the functional, which its values then carry."]}, "run_times": ["r²SCAN+rVV10 relaxation of a bulk metal in the DFT code (1 atoms): 9 s on 8 vCPUs (AMD EPYC).", "r²SCAN+rVV10 relaxation of a clean slab (80 atoms): 1,575 s on 16 vCPUs (AMD EPYC).", "PBEsol relaxation of a bulk metal in the DFT code (1 atoms): 8 s on 8 vCPUs (AMD EPYC).", "PBEsol relaxation of a clean slab, 2 runs (80 atoms): 64 to 502 s each on 16 vCPUs (AMD EPYC).", "search for sites and paths on the learned potential PET-MAD-S v1.6.0 (81 atoms): 568 s on 8 vCPUs (AMD EPYC).", "PBEsol single points that steer the search in the DFT code, 2 runs (81 atoms): 209 to 258 s each on 16 vCPUs (AMD EPYC).", "search for sites and paths on the learned potential PET-MAD-S v1.6.0, corrected to the DFT points so far, 2 runs (81 atoms): 205 to 230 s each on 8 vCPUs (AMD EPYC).", "PBEsol points that settle a minimum, and its search for lower states, in the DFT code, 2 runs (81 atoms): 337 to 518 s each on 16 vCPUs (AMD EPYC).", "PBEsol points that settle a saddle, and its search for lower states, in the DFT code (81 atoms): 479 s on 16 vCPUs (Intel Xeon).", "PBEsol single point of a clean slab, with the search for lower states, in the DFT code (80 atoms): 457 s on 16 vCPUs (AMD EPYC).", "PBEsol states of a free atom in the DFT code (1 atoms): 15 s on 8 vCPUs (AMD EPYC).", "PBEsol single points for the adatom's vibrations in the DFT code, 2 runs (81 atoms): 157 to 167 s each on 16 vCPUs (AMD EPYC).", "r²SCAN+rVV10 single point of a clean slab, with the search for lower states, in the DFT code (80 atoms): 581 s on 16 vCPUs (Intel Xeon).", "r²SCAN+rVV10 states of a free atom in the DFT code (1 atoms): 35 s on 8 vCPUs (AMD EPYC).", "r²SCAN+rVV10 points that settle a minimum, and its search for lower states, in the DFT code (81 atoms): 710 s on 16 vCPUs (AMD EPYC).", "r²SCAN+rVV10 points that settle a saddle, and its search for lower states, in the DFT code (81 atoms): 1,756 s on 16 vCPUs (AMD EPYC).", "RPBE relaxation of a bulk metal in the DFT code (1 atoms): 8 s on 8 vCPUs (AMD EPYC).", "RPBE relaxation of a clean slab, 2 runs (80 atoms): 124 to 549 s each on 16 vCPUs (AMD EPYC, Intel Xeon).", "RPBE single point of a clean slab, with the search for lower states, in the DFT code (80 atoms): 344 s on 16 vCPUs (AMD EPYC).", "RPBE states of a free atom in the DFT code (1 atoms): 13 s on 8 vCPUs (AMD EPYC).", "RPBE points that settle a minimum, and its search for lower states, in the DFT code (81 atoms): 303 s on 16 vCPUs (AMD EPYC).", "RPBE points that settle a saddle, and its search for lower states, in the DFT code (81 atoms): 426 s on 16 vCPUs (AMD EPYC)."]}